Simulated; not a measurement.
{"formula": "Ce2ThPu3P6", "space_group": "C2/m", "property": "magnetic ground state among collinear orders", "method": {"name": "r²SCAN", "program": "dft", "known_error": "On compounds of Ce, Yb and the actinides in our tests, it told rightly whether a magnet has a net moment or is an antiferromagnet in 29 of 41, and gave moments to 30 of 43 that have no magnetic order."}, "notes": ["The moments are spins alone, and a site's is that within a sphere whose radius is about 0.4 of its atom's shortest bond.", "A label such as Pu1 counts that element's sites, in the structure's order.", "r²SCAN leaves the 4f electron of trivalent Ce at the Fermi level, which can make an insulator a metal. A partly filled 4f shell has several states in r²SCAN, and a calculation can end in one that is up to 0.1 eV per atom above the lowest.", "A partly filled 5f shell has several states in r²SCAN, and a calculation can end in one that is up to 0.1 eV per atom above the lowest, with another gap and another ranking of the magnetic orders. In our tests, r²SCAN's volumes for metals with moments on plutonium ran from 6% too small to 10% too large.", "The moments on plutonium are the spins alone, without the orbital moment, which opposes the spin and is usually as large or larger. The real moments on plutonium, and their order, may be quite different, and in many such metals they vanish. With five 5f electrons plutonium's real moment is about 1 μB at most, and with six it is zero, so a larger spin here doesn't mean a larger real moment.", "The fillings of the 5f orbitals in these states weren't compared, so some of the difference between them may not be a coupling of the spins.", "Spin–orbit coupling, which is left out, splits the 5f bands of plutonium, and may change the band gap markedly.", "In our tests on intermetallic compounds and pnictides of trivalent Ce, HSE06 closed so narrow a gap in about half, and widened it in most others. So the gap in r²SCAN can be too wide as well as too narrow, and the crystal may be a metal.", "The moment on Ce is the spin alone, without the orbital moment, which opposes the spin and is usually larger."], "caution": "Some of these results are doubtful; see the notes after them.", "structure": {"cell": {"a": 7.108, "b": 12.312, "c": 7.133, "beta": 109.4}, "sites": [["Ce", "4g", 0, 0.3335, 0], ["Th", "2a", 0, 0, 0], ["Pu", "2d", 0, 0.5, 0.5], ["Pu", "4h", 0, 0.167, 0.5], ["P", "4i", 0.2467, 0, 0.7443], ["P", "8j", 0.2489, 0.334, 0.7447]], "relaxed_in": "r²SCAN", "starting_structure": "a calculated one from the Alexandria database"}, "values": {"magnetic_order": "antiferromagnetic", "kind_of_order_is_decided_in_this_method": true, "net_moment_μB_per_formula_unit": 0.0, "site_moments_μB": {"Ce": [0.8, -0.8], "Pu1": [4.73, -4.73], "Pu2": [4.73, -4.73], "P1": [0.08, -0.08], "P2": [0.08, -0.08]}, "list_of_orders": [{"order": "the ground state's order (spins opposed in none of the Pu1–Pu2 pairs at 4.11 Å, 1/4 of the Pu1–Pu1 pairs at 7.12 Å, none of the Ce–Ce pairs at 4.11 Å and half of the Ce–Pu2 pairs at 4.11 Å)", "energy_meV_per_magnetic_atom": -24}, {"order": "spins opposed in none of the Pu1–Pu2 pairs at 4.11 Å, 1/4 of the Pu1–Pu1 pairs at 7.12 Å, all of the Ce–Ce pairs at 4.11 Å and half of the Ce–Pu2 pairs at 4.11 Å", "energy_meV_per_magnetic_atom": -23}, {"order": "parallel spins", "energy_meV_per_magnetic_atom": 0}, {"order": "Ce opposed to Pu (spins opposed in none of the Pu1–Pu2 pairs at 4.11 Å, none of the Pu1–Pu1 pairs at 7.12 Å, none of the Ce–Ce pairs at 4.11 Å and all of the Ce–Pu2 pairs at 4.11 Å)", "energy_meV_per_magnetic_atom": 8.6}, {"order": "spins opposed in all of the Pu1–Pu2 pairs at 4.11 Å, 1/4 of the Pu1–Pu1 pairs at 7.12 Å, all of the Ce–Ce pairs at 4.11 Å and half of the Ce–Pu2 pairs at 4.11 Å", "energy_meV_per_magnetic_atom": 23}]}, "ground_state": {"method": "r²SCAN", "program": "dft", "energy_above_hull_meV_per_atom": 0}, "notes_on_the_results": {"notes": ["By their coarse meshes of k-points, the list's energies can be several meV off.", "Pu spins are parallel out to 7.11 Å, and opposed in all of the Pu2–Pu2 pairs at 7.13 Å and in all of the Pu1–Pu1 pairs at 7.13 Å. Ce spins are parallel out to 7.11 Å, and opposed in all of the Ce–Ce pairs at 7.13 Å and in 4/7 at 8.22 Å. The spins form (001) layers 3.4 Å apart, two up and two down.", "This is the lowest state found from 30 collinear starts. The list's distances and energies, per Ce or Pu atom, are from rougher runs with fewer k-points, on the structure relaxed from parallel spins. With the two compared states relaxed and with the full k-points, this state lies 25 meV per Ce or Pu atom below parallel spins. The list leaves out further states, from +0.8 up.", "Its bands and formation energy have no values with spin–orbit coupling, since the further runs for that didn't find the crystal's magnetic state again.", "The sizes of their spin moments in μB with the coupling, and in brackets without it, are: Ce 0.80 (0.80), Pu 4.50 (4.73)."]}}